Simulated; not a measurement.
{"formula": "Ba2CaTe3", "space_group": "P-3m1", "property": "self-trapping of a carrier as a small polaron", "of": {"carrier": "electron"}, "method": {"name": "r²SCAN+rVV10 supercell at one k-point, searched from several distortions in PBEsol, with the carrier's self-interaction avoided by taking its energy from an orbital of the distorted, neutral cell and its forces from a run with a twentieth of it", "program": "VASP 6.6.1, with our DFT code for the permittivities", "known_error": "In 34 cases in oxides and halides, of which only three were free holes, it agreed with measurement on whether a carrier traps itself."}, "notes": ["A starting distortion around a single atom was calculated for Ba and Ca, and for no other element.", "The values leave out spin–orbit coupling.", "The remaining notes are on the crystal's structure and ground state.", "The gap in r²SCAN+rVV10 is typically 20 to 30% too narrow, by our tests.", "With spin–orbit coupling a gap in r²SCAN+rVV10 is usually too narrow, so it needn't be nearer the real one than the gap without."], "structure": {"cell": {"a": 4.797, "c": 11.804}, "sites": [["Ba", "2d", "1/3", "2/3", 0.3227], ["Ca", "1a", 0, 0, 0], ["Te", "1b", 0, 0, 0.5], ["Te", "2d", "1/3", "2/3", 0.8551]], "relaxed_in": "r²SCAN+rVV10", "starting_structure": "a calculated one from the Open Quantum Materials Database"}, "values": {"trapping_energy_eV": 0.0}, "ground_state": {"method": "r²SCAN+rVV10", "program": "our DFT code", "energy_above_hull_meV_per_atom": 24, "magnetic_order": "none"}, "notes_on_the_results": {"notes": ["The supercell has 48 atoms, and its images lie 9.6 Å apart. In that cell, at one mean-value k-point, away from Γ, VASP relaxed two starting distortions with PBEsol, in which none bound the electron, and then the likeliest of them with r²SCAN+rVV10. In r²SCAN+rVV10, at that k-point, the undistorted cell's lowest empty orbital is 70% on Ba, 19% on Ca and 11% on Te, counting only what lies within spheres about the atoms, which would miss much of it if it is s-like.", "No self-trapped electron was found. From the likeliest starting structure it spread too far to count as localised in both functionals, even when the forces that it exerts on the atoms were artificially increased. So the trapping energy is given as 0. A large polaron, wider than the cell, isn't ruled out."]}, "run_times": {"this_property": ["Our DFT code, r²SCAN single point, 2 runs (6 atoms): 6 s (50 k-points) and 13 s (243 k-points) on 4 vCPUs (AMD EPYC).", "Our DFT code, r²SCAN single point with band energies, 2 runs (6 atoms, 50 k-points): 10 s (bands at 20 k-points) and 15 s (bands at 52 k-points) on 4 vCPUs (AMD EPYC).", "Our DFT code, r²SCAN DFPT Γ-point phonons, permittivity and Born charges with their ground state (6 atoms, 72 k-points, further k-points of its own for the field's response): 21 s on 16 vCPUs (AMD EPYC).", "pydefect, finite-size charge corrections: 4 s on 4 vCPUs (AMD EPYC)."]}}